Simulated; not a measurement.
{"title": "On fluorinated monoclinic HfO₂(-111), with 18.3 F per nm², one Hf atom takes 1 OiPr in exchange for the surface's halide", "sort": "ligand exchange", "process": "A model of a step in thermal atomic layer etching. Materials and reagents are varied systematically, so this pair needn't be a known or workable etch.", "surface": "fluorinated monoclinic HfO₂(-111), with 18.3 F per nm². The reacting atom is one of the top Hf atoms, chosen for its bonds to F. As prepared it has 5 F and 3 O as neighbours, of which 1 F is terminal. But the starting surface here is a rebuilt form that a search found, 1.19 eV below the prepared one in r²SCAN+rVV10, in which the Hf atom has already come out onto the surface, 6.3 Å from its site, and has 6 F as neighbours. An O and an F have also traded sites 8 Å from that atom, which gives 0.2 eV of that gain.", "notation": "Each energy is that of its equation's right side less the left, so it's negative where energy is released. What isn't in square brackets is a gas. OiPr is isopropoxide.", "series": [{"series": "On fluorides and fluorinated surfaces, a metal atom takes 1 OiPr in exchange for the surface's halide", "what_changes": "the surface", "here": "fluorinated monoclinic HfO₂(-111), with 18.3 F per nm²"}, {"series": "On fluorinated monoclinic HfO₂(-111), with 18.3 F per nm², one Hf atom takes 1 of an anionic ligand in exchange for the surface's halide", "what_changes": "the ligand", "here": "OiPr"}, {"series": "On fluorinated monoclinic HfO₂(-111), with 18.3 F per nm², one Hf atom takes one OiPr after another", "what_changes": "their number", "here": 1}], "method": {"slab": "The slab was cut from the bulk crystal, with 3 trilayers, of which the lowest is held. Some of the top layer's O were each exchanged for two F, at places that were sought with the learned potential PET-MAD and ranked in r²SCAN+rVV10. That layer is an oxyfluoride, with about a quarter of the F below the surface. Its back has the same ending, which is held too. For this record DFT relaxed all but the 48 held atoms of the slab's 132 (Hf₃₆O₄₈F₄₈), in a periodic cell of 11.87 by 12.09 Å at 114° (1.31 nm²) that is 30 Å high.", "dft": "Plane-wave PAW DFT in our DFT code, with a cutoff of 570 eV (around which the plane waves fade out), the Γ point alone, Gaussian smearing of 0.02 eV and a dipole correction. Each gas is one molecule in a box, at the same cutoff. Structures were converged on r²SCAN+rVV10's own forces, to 0.03 eV/Å unless a doubt says otherwise, by our optimiser, in which a learned potential only chooses the next point. Each energy is then a single point with a search for lower electronic states, magnetic ones included. The values in HSE06-D3(BJ), rev-vdW-DF2, RPBE and ωB97M-V are such single points on r²SCAN+rVV10's structures, and not those methods' own minima or saddles. RPBE has no dispersion term, so can put a state that dispersion binds, as it does a large adsorbed molecule, far too high.", "search": "Each changed surface was searched with the potential PET-MAD-S 1.6, learned from r²SCAN without spin, with D3(BJ) added, in 576 to 816 relaxations from random starts, short hot dynamics, ligands placed anew and hops of anions. Only forms in which every ligand is whole and bonded to the reacting atom, and no other metal atom has moved by over 1.6 Å, were counted. Those counts include a deeper search, from new starts and with more moves of anions, for the starting surface, the surface with 1 OiPr on its Hf atom and 1 F fewer and the surface without its Hf atom and 4 F. The prepared surface stays the start unless DFT puts another form over 0.1 eV lower. A further search began from a form of the state before that DFT had relaxed. More starts were then made from these states' forms and their relatives' (with other ligands, or more or fewer, on this slab or a like one), and most were first relaxed and ranked with a second learned potential. Such a start led DFT to the given form of [the starting surface], [the surface with 1 OiPr on its Hf atom and 1 F fewer] and [the surface without its Hf atom and 4 F]. This record's counts and times leave out that ranking, and the starts that weren't kept. Molecules' shapes and spins were searched with the learned potential OrbMol-v2. DFT relaxed the lowest one or few of each, and its own lowest is given. A lower form may exist."}, "known_errors": ["This sort missed our check against the temperatures at which chlorosilanes and TiCl₄ begin to etch fluoride powders, which tests only an order. Over 17 cases, the energy of an atom's whole removal from one flat face in r²SCAN+rVV10 put 28 of 38 like pairs (74%) in the measured order, where the mark was 75% and chance gives 50%. Those cases rest on seven slabs, and no other ligand or sort of surface was tested.", "A search with twice the effort and another seed led DFT to a form of one of the changed surfaces over 0.1 eV lower in 11 of 46 repeated cases (by up to 1.33 eV). Those repeats were made without any deeper search. On halides, slabs with 1.5 to 2.1 times the atoms changed 12 cases' energies by 0.076 eV on average (2.1% of their mean size), and by at most 0.22. VASP, on the same structures and where it found the same total moments, changed 26 cases' energies by 0.035 eV on average (1.3% of their mean size), and by at most 0.18. A finer k-mesh changed 24 cases' energies by 0.007 eV on average (0.2% of their mean size), and by at most 0.08.", "With two or more ligands on the atom, one search alone can miss a far lower form. ", "Molecules and crystals passed our check of the changes between like cases, against measured or tabulated enthalpies, which include the vibrations that these energies lack. r²SCAN+rVV10's mean errors, with their shares of the enthalpies' mean size, were 0.17 eV (5%) for 19 sublimations of halides, 0.10 eV (9%) for 13 gaseous dimers and adducts, 0.31 eV (33%) for 9 gas reactions that each exchange two to four F for Cl (half of it from InF₃ alone) and 0.33 eV (35%) for 4 reactions that form gaseous acetylacetonates. In the first two groups its values mostly lie above the enthalpies. On r²SCAN+rVV10's structures the four shares were 4, 8, 50 and 52% in HSE06-D3(BJ); 11, 10, 39 and 46% in rev-vdW-DF2; 43, 42, 41 and 53% in RPBE; 4, 5, 35 and 24% in ωB97M-V.", "Energies are electronic ones, extrapolated to no smearing, with no zero-point, thermal or entropy terms and no spin–orbit coupling. They hold for this slab and coverage, and the slab's size wasn't varied for this case.", "These are differences between minima. No barrier was calculated, nor any decomposition of the ligands, and each gas is the one written molecule, though some would condense or form larger ones."], "doubts": ["Some of these results are doubtful; see the notes after them."], "values": [{"quantity": "energy to take up the last ligand from its acid", "definition": "[the starting surface] + iPrOH → [the surface with 1 OiPr on its Hf atom and 1 F fewer] + HF", "eV": {"r²SCAN+rVV10": -0.23, "HSE06-D3(BJ)": -0.07, "rev-vdW-DF2": 0.16, "RPBE": 1.88, "ωB97M-V": -0.31}, "agreement": "The 4 methods with dispersion disagree on the sign, and span 0.47 eV, at least twice the size of r²SCAN+rVV10's value. RPBE, without dispersion, has the opposite sign to r²SCAN+rVV10."}, {"quantity": "energy for the atom to leave with its ligands", "definition": "[the surface with 1 OiPr on its Hf atom and 1 F fewer] → [the surface without its Hf atom and 4 F] + HfF₃(OiPr)", "eV": {"r²SCAN+rVV10": 3.34, "HSE06-D3(BJ)": 2.94, "rev-vdW-DF2": 2.34, "RPBE": -0.44, "ωB97M-V": 3.48}, "agreement": "The 4 methods with dispersion agree on the sign, and span 1.14 eV, or 34% of r²SCAN+rVV10's value. RPBE, without dispersion, has the opposite sign to r²SCAN+rVV10."}, {"quantity": "energy for the atom to leave as its plain halide", "definition": "[the starting surface] → [the surface without its Hf atom and 4 F] + HfF₄", "eV": {"r²SCAN+rVV10": 2.78, "HSE06-D3(BJ)": 2.59, "rev-vdW-DF2": 2.19, "RPBE": 1.03, "ωB97M-V": 2.87}, "agreement": "The 4 methods with dispersion agree on the sign, and span 0.68 eV, or 24% of r²SCAN+rVV10's value. RPBE, without dispersion, has the same sign as r²SCAN+rVV10."}, {"quantity": "energy of the whole removal from this site", "definition": "[the starting surface] + iPrOH → [the surface without its Hf atom and 4 F] + HfF₃(OiPr) + HF", "eV": {"r²SCAN+rVV10": 3.12, "HSE06-D3(BJ)": 2.86, "rev-vdW-DF2": 2.5, "RPBE": 1.44, "ωB97M-V": 3.17}, "agreement": "The 4 methods with dispersion agree on the sign, and span 0.67 eV, or 21% of r²SCAN+rVV10's value. RPBE, without dispersion, has the same sign as r²SCAN+rVV10."}], "notes": ["With 1 OiPr, 1 of the surface's own O has changed site. That state's energy includes this, on which the methods can differ much.", "With 1 OiPr, the Hf atom has moved 6.6 Å from its place in the rebuilt surface."], "states": {"about": "All of these are r²SCAN+rVV10's, unless a key names another method. An atom's number is its place in the cell, and a bonded neighbour is any atom within about 1.3 times the sum of the covalent radii. A slab's gap and edges are those of the whole thin slab at its k-points, surface states and underside included, so they aren't the material's own. Where a molecule has no bound empty level, its LUMO is a state of its box. The dipole is the whole cell's, and is positive where its positive end is on top. Numbers differ from state to state. Positions are those of the reacting atom, its ligands and their bonded neighbours, or of the atoms around a vacancy, with the vacuum along +z.", "each": [{"state": "the starting surface", "formula": "Hf₃₆O₄₈F₄₈", "other_starts_relaxed_by_dft_lie_higher_by_eV": [0.22, 0.35, 0.62, 0.67, 0.68, 0.76, 0.77, 0.9, 1.19], "bonded_neighbours_Å": {"Hf112": "F127 1.88, F131 1.89, F95 1.89, F125 2.19, F130 2.20, F128 2.22"}, "bonds_that_tie_it_to_the_surface_Å": {"Hf112": [2.19, 2.2, 2.22]}, "bader_charges_e": {"Hf112": 2.85}, "gap_eV": {"r²SCAN+rVV10": 5.09, "HSE06-D3(BJ)": 6.27}, "band_edges_from_the_vacuum_eV": {"r²SCAN+rVV10": {"highest_filled": -9.91, "lowest_empty": -4.83}, "HSE06-D3(BJ)": {"highest_filled": -10.78, "lowest_empty": -4.51}}, "dipole_e_Å": -0.24, "positions_Å": "F95 0.26 -3.77 18.75; Hf112 -0.50 -2.18 18.07; F125 -1.22 -0.74 16.59; F127 -1.98 -1.86 19.19; F128 0.85 -2.43 16.33; F130 -1.84 -3.41 16.84; F131 0.70 -0.86 18.68"}, {"state": "the surface with 1 OiPr on its Hf atom and 1 F fewer", "formula": "Hf₃₆C₃H₇O₄₉F₄₇", "other_starts_relaxed_by_dft_lie_higher_by_eV": [0.59, 0.61, 0.7, 0.78, 0.98, 1.3, 1.3, 1.53, 1.56], "bonded_neighbours_Å": {"Hf111": "F123 1.88, F131 2.01, F126 2.02, F121 2.11, O132 2.03, O108 2.29"}, "bonds_that_tie_it_to_the_surface_Å": {"Hf111": [2.01, 2.02, 2.11, 2.29]}, "ligands'_bonds_to_metal_atoms_Å": ["OiPr: O132–Hf102 2.19, O132–Hf111 2.03"], "rise_from_its_starting_place_Å": -0.85, "bader_charges_e": {"Hf111": 2.81, "O132": -1.22, "sum over the ligands": -0.57}, "gap_eV": {"r²SCAN+rVV10": 5.03, "HSE06-D3(BJ)": 6.16}, "band_edges_from_the_vacuum_eV": {"r²SCAN+rVV10": {"highest_filled": -8.7, "lowest_empty": -3.67}, "HSE06-D3(BJ)": {"highest_filled": -9.53, "lowest_empty": -3.37}}, "dipole_e_Å": 0.58, "positions_Å": "Hf102 -7.35 3.37 14.64; O108 -6.18 1.47 14.98; Hf111 -5.72 1.69 17.22; F121 -4.29 2.96 16.35; F123 -5.40 1.61 19.07; F126 -4.25 0.60 16.37; F131 -7.18 0.31 17.06; O132 -6.93 3.26 16.79; C133 -7.50 4.15 17.86; C134 -6.37 4.73 18.67; C135 -8.49 3.33 18.65; H136 -8.02 4.93 17.32; H137 -5.86 3.98 19.27; H138 -6.78 5.48 19.35; H139 -5.65 5.24 18.03; H140 -9.27 2.91 18.01; H141 -8.98 3.97 19.38; H142 -8.00 2.52 19.20"}, {"state": "iPrOH", "formula": "C₃H₈O", "bonded_neighbours_Å": {"H1": "O2 0.96"}, "bader_charges_e": {"H1": 0.55, "O2": -1.11}}, {"state": "HF", "formula": "HF", "bonded_neighbours_Å": {"H1": "F2 0.92"}, "bader_charges_e": {"H1": 0.72, "F2": -0.72}}, {"state": "the surface without its Hf atom and 4 F", "formula": "Hf₃₅O₄₈F₄₄", "other_starts_relaxed_by_dft_lie_higher_by_eV": [0.29, 0.32, 0.35, 0.35, 0.69, 0.93, 1.0, 1.0, 1.02, 1.18], "bonded_neighbours_Å": {"F124": "Hf105 1.89", "F126": "Hf111 1.89", "F121": "Hf103 1.89", "Hf105": "F124 1.89, F100 2.22, O93 2.11, O110 2.14, O88 2.18, O86 2.21, O80 2.23", "F123": "Hf106 1.90", "Hf112": "F127 1.87, F116 2.10, F99 2.22, F113 2.43, O85 2.05, O110 2.12, O88 2.14", "Hf106": "F123 1.90, F119 2.18, O89 2.10, O108 2.12, O85 2.14, O91 2.23, O79 2.27"}, "gap_eV": {"r²SCAN+rVV10": 5.04, "HSE06-D3(BJ)": 6.23}, "dipole_e_Å": -0.01, "positions_Å": "Hf105 -3.50 9.35 14.50; Hf106 2.61 13.06 14.53; Hf112 -0.61 10.79 15.18; F121 -6.46 10.78 16.63; F123 2.82 12.85 16.41; F124 -3.72 9.42 16.38; F126 -7.11 7.24 16.94"}, {"state": "HfF₃(OiPr)", "formula": "HfC₃H₇OF₃", "bonded_neighbours_Å": {"Hf1": "O5 1.88, F4 1.90, F2 1.90, F3 1.90"}, "bader_charges_e": {"Hf1": 2.73, "F2": -0.71, "F3": -0.71, "F4": -0.71, "O5": -1.25}, "homo_lumo_gap_eV": {"r²SCAN+rVV10": 6.95, "HSE06-D3(BJ)": 7.55}, "positions_Å": "Hf1 11.14 8.70 8.43; F2 11.37 9.72 10.02; F3 12.55 7.44 8.28; F4 11.16 9.87 6.94; O5 9.49 7.80 8.50; C6 8.20 7.20 8.52; C7 7.52 7.44 7.19; C8 7.42 7.75 9.69; H9 8.36 6.12 8.66; H10 7.37 8.51 7.03; H11 8.12 7.05 6.37; H12 6.55 6.95 7.17; H13 7.95 7.58 10.63; H14 6.44 7.26 9.76; H15 7.26 8.82 9.57"}, {"state": "HfF₄", "formula": "HfF₄", "bonded_neighbours_Å": {"Hf1": "F5 1.89, F2 1.89, F4 1.89, F3 1.89"}, "bader_charges_e": {"Hf1": 2.78, "F5": -0.69}}]}, "notes_on_the_results": {"doubts": ["In the surface with 1 OiPr on its Hf atom and 1 F fewer, 3 atoms that lay over 6 Å from the site have moved by over 0.9 Å, so its energy includes a wider rearrangement, and may depend on the cell."]}, "run_times": ["r²SCAN+rVV10 relaxation in our DFT code, with the learned potential PET-MAD choosing the steps, 36 runs (127 to 142 atoms): 49 to 376 s each on 16 vCPUs (AMD EPYC, AMD EPYC 9755, Intel Xeon).", "r²SCAN+rVV10 single point in our DFT code, with a search for lower electronic states, 36 runs (127 to 142 atoms): 107 to 608 s each on 16 vCPUs (AMD EPYC, AMD EPYC 9755, Intel Xeon, Intel Xeon 6975P-C).", "search for low forms with the learned potential PET-MAD and D3(BJ), 9 runs (127 to 142 atoms): 1,073 to 7,821 s each on 16 vCPUs (AMD EPYC, Intel Xeon).", "search for low forms with the learned potential PET-MAD and D3(BJ), 2 runs (132 atoms): 2,645 to 3,143 s each on 32 vCPUs (AMD EPYC).", "rev-vdW-DF2 single point in our DFT code, with a search for lower electronic states, 4 runs (127 to 142 atoms): 71 to 233 s each on 16 vCPUs (AMD EPYC, AMD EPYC 9755).", "RPBE single point in our DFT code, with a search for lower electronic states, 4 runs (127 to 142 atoms): 51 to 167 s each on 16 vCPUs (AMD EPYC, AMD EPYC 9755).", "HSE06-D3(BJ) single point in our DFT code, with a search for lower electronic states, 4 runs (127 to 142 atoms): 23 to 34 s each on one H100.", "ωB97M-V single point in our DFT code, with a search for lower electronic states, 4 runs (127 to 142 atoms): 56 to 73 s each on one H100.", "search for a molecule's low forms with the learned potential OrbMol-v2, 4 runs (2 to 15 atoms): 16 to 28 s each on 8 vCPUs (AMD EPYC, Intel Xeon).", "r²SCAN+rVV10 relaxation of a molecule in our DFT code, with the learned potential OrbMol-v2 choosing the steps, 4 runs (2 to 15 atoms): 12 to 69 s each on 16 vCPUs (AMD EPYC, Intel Xeon).", "r²SCAN+rVV10 single point of a molecule in our DFT code, with a search for lower electronic states, 3 runs (2 to 12 atoms): 32 to 57 s each on 8 vCPUs (AMD EPYC).", "rev-vdW-DF2 single point of a molecule in our DFT code, with a search for lower electronic states, 3 runs (2 to 12 atoms): 18 to 24 s each on 8 vCPUs (AMD EPYC).", "RPBE single point of a molecule in our DFT code, with a search for lower electronic states, 3 runs (2 to 12 atoms): 9 to 14 s each on 8 vCPUs (AMD EPYC).", "HSE06-D3(BJ) single point of a molecule in our DFT code, with a search for lower electronic states, 2 runs (2 to 12 atoms): 19 to 32 s each on 8 vCPUs (AMD EPYC).", "a run of our DFT code that needed more memory (12 atoms): 41 s on 8 vCPUs (AMD EPYC).", "ωB97M-V single point of a molecule in our DFT code, with a search for lower electronic states (12 atoms): 16 s on one H200.", "ωB97M-V single point of a molecule in our DFT code, with a search for lower electronic states (2 atoms): 66 s on 8 vCPUs (AMD EPYC).", "r²SCAN+rVV10 single point of a molecule in our DFT code, with a search for lower electronic states (15 atoms): 79 s on 16 vCPUs (AMD EPYC 9755).", "rev-vdW-DF2 single point of a molecule in our DFT code, with a search for lower electronic states (15 atoms): 34 s on 16 vCPUs (Intel Xeon 6975P-C).", "RPBE single point of a molecule in our DFT code, with a search for lower electronic states (15 atoms): 27 s on 16 vCPUs (AMD EPYC 9755).", "HSE06-D3(BJ) single point of a molecule in our DFT code, with a search for lower electronic states (15 atoms): 12 s on one H100.", "ωB97M-V single point of a molecule in our DFT code, with a search for lower electronic states, 2 runs (5 to 15 atoms): 17 to 19 s each on one H100.", "HSE06-D3(BJ) single point of a molecule in our DFT code, with a search for lower electronic states (5 atoms): 11 s on one H200."]}